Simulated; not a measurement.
{"formula": "La3Ir2Pd2Sn4", "space_group": "Immm", "property": "Mössbauer parameters", "of": {"nucleus": "193Ir"}, "method": {"name": "r²SCAN", "program": "dft", "known_error": "These runs use's own PAW data, which differ from the ground state's."}, "notes": ["Spin–orbit coupling is left out, which can move the gradients at and beside Ir and Sn. In our tests it moved some heavy elements' by next to nothing, and Bi's in Bi₂Se₃ by over half."], "structure": {"cell": {"a": 4.3, "b": 4.61, "c": 26.842}, "sites": [["La", "2a", 0, 0, 0], ["La", "4j", 0.5, 0, 0.3472], ["Ir", "4i", 0, 0, 0.2521], ["Pd", "4j", 0.5, 0, 0.0989], ["Sn", "4i", 0, 0, 0.4472], ["Sn", "4j", 0.5, 0, 0.1964]], "relaxed_in": "r²SCAN", "starting_structure": "a calculated one from the Open Quantum Materials Database"}, "values": {"sites": {"Ir": {"isomer_shift_mm_per_s": -0.68, "quadrupole_splitting_mm_per_s": -0.89, "Vzz_1e21_V_per_m2": -5.44, "asymmetry": 0.6, "Vzz_axis": "along c"}}}, "ground_state": {"method": "r²SCAN", "program": "dft", "energy_above_hull_meV_per_atom": 63, "magnetic_order": "none"}, "notes_on_the_results": {"notes": ["The parameters are for atoms at rest. Velocities are for the γ ray of 73 keV. The splitting has the sign of eQVzz, for the ground level's tabulated quadrupole moment Q of +751 mb (Stone, IAEA, INDC(NDS)-0833, 2021).", "By Löwdin's projections in the DFT code, Ir's d orbitals hold 8.15 electrons, and dxy + dx²−y² − (dxz + dyz)/2 − dz² is −0.15, with z along the axis of Vzz. These counts move charge from anions to cations, so they compare only between sites with like neighbours, and to about 0.03 electron. A positive imbalance makes Vzz more positive, but uneven p orbitals, which aren't counted, often outweigh it.", "The isomer shift is against Ir metal, from the density at the nucleus by a straight line that is fitted to the measured shifts of 7 sites. So few sites make the known error itself unsure, and five of them are complex ions, which we calculated in salts of our own choice."]}, "run_times": {"this_property": ["r²SCAN single point with electric field gradients (11 atoms, 675 k-points): 2.0 min on 4 vCPUs (Intel Xeon).", "r²SCAN single point with electric field gradients on a coarser k-mesh as a check (11 atoms, 432 k-points): 74 s on 4 vCPUs (Intel Xeon).", "r²SCAN single point (11 atoms, 432 k-points): 34 s on 16 vCPUs (Intel Xeon).", "Together these used 22 vCPU-minutes."]}}